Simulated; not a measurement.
{"material": "amorphous SiO₂/largely crystalline HfO₂ with an oxide layer of 50% Ce and 50% Ge", "family": "dipole layers between amorphous silica and largely crystalline hafnia", "design": {"dopant": "Ge", "codopant": "Ce", "share": 50}, "added_cations_1e14_per_cm2": {"Ce": 3.63, "Ge": 3.63}, "method": "Learned potentials made this structure. NEP89 quenched the two films, and PET-MAD relaxed them, and then, with every mass set to 25 u, melted the middle of the stack at 5000 K, held it at 3200 K for 4.5 ps, cooled it to 1400 K in 9 ps and then to 100 K, and relaxed it. r²SCAN at 500 eV (PAW, Γ point, dipole correction) then relaxed it for up to 12 steps, towards 0.12 eV/Å. Atoms tagged 0 stayed where the potentials put them, and those tagged 2 moved as one body. The undoped stacks' and crystalline oxides' values were calculated beforehand in the DFT code, with the same PAW files. A threshold shift is the vacuum step of a blank, which is the same stack with a layer of HfO₂, less this stack's.", "check_against_measurements": "This method missed its check: for six elements, differences between mean shifts were 0.32 V off, where 0.25 was allowed and predicting no change gives 0.44. That supports a large change's direction, and not its size. The other quantities are unchecked. No measured shift was compared for Ce. No measured shift was compared for Ge.", "limits": "There is no silicon channel, gate metal or fixed charge, and the layer was put at the interface by hand. The potentials have no explicit long-range electrostatics. PET-MAD's energies favour large dipoles more than r²SCAN's do, so it probably exaggerates differences between layers. The slab's free faces can set its gap. The melt's height is fixed by an assumed volume for each oxide, which the added thickness mostly repeats.", "note": "This is one small glass. Its step scatters from glass to glass by 0.6 to 1.2 V, depending on the layer, so only the mean of many is a prediction. A state's shares are as the DFT code divides it among the atoms, and another division would give other shares.", "zero_of_the_shifts": "The blank only adds HfO₂ to HfO₂, which should shift nothing, yet its vacuum step lies 0.26 ± 0.05 V from that of the stack with no layer, for an unknown cause. So the zero of these shifts is unsure by about that much, and those from the blank were mostly more negative than the measured ones.", "threshold_shift_of_all_cells_V": {"mean": -0.392, "standard_error": 0.061, "cells": 122, "mean_from_the_stack_with_no_layer": -0.126}, "r2SCAN": {"vacuum_step_hafnia_less_silica_eV": -1.196, "slab_gap_eV": 1.303, "highest_filled_state_shares": {"O": 0.95, "Si": 0.0, "Hf": 0.05, "Ge": 0.0, "Ce": 0.0}, "lowest_empty_state_shares": {"O": 0.04, "Si": 0.0, "Hf": 0.0, "Ge": 0.0, "Ce": 0.95}, "threshold_shift_V": 0.245, "largest_force_left_eV_per_angstrom": 0.053, "dopants": {"Ce": {"effective_coordination_number": 5.94, "oxygen_bond_angstrom": 2.301, "share_of_its_oxygens_on_Si": 0.4, "share_of_its_oxygens_on_Hf": 0.55}, "Ge": {"effective_coordination_number": 4.34, "oxygen_bond_angstrom": 1.791, "share_of_its_oxygens_on_Si": 0.27, "share_of_its_oxygens_on_Hf": 0.67}}, "Si_O_Si_bridges": 41, "oxygens_on_one_Si": 14, "O_O_bonds": 0}, "structure_from_the_learned_potentials": {"cell_angstrom": [10.5, 10.5, 29.0], "elements": "O O O O Si O O Si O O O Si O O Si O O Si O O O O O O O O O O Si O Si O Si O O Si O Si O O O O Si O Si O O Si O O Si Si Si O O Si O O O O O Si Si O Si Si O Si Si Si O O O O O O O O O O Hf Hf Hf Hf Hf O Hf O O Hf Hf O O O O O O O O Hf O O O Hf Hf O Hf O O Hf Hf O Hf O O Hf O O O O O O Hf O O Hf Hf Hf O O Hf Hf Hf O Hf O O O O O O O O O O O O O O Ge O Ce O Ge O O Ce Ce Ce O O O O O O Ge Ge O", "tags": "010000101011000010001100101101100111011101101010101010001111111000110110212121212221211122121222221122121221111222212111122112112111222211111221111111111111111111111111", "positions_angstrom": [[1.927, 1.31, 7.701], [5.969, 5.746, 15.222], [3.949, 4.829, 5.93], [0.362, 1.265, 5.58], [1.901, 1.433, 6.068], [4.692, 8.739, 5.445], [4.19, 0.334, 15.123], [2.369, 4.428, 6.059], [1.71, 1.156, 11.988], [0.579, 6.617, 7.503], [9.045, 5.904, 11.805], [4.036, 1.932, 15.367], [9.398, 4.539, 7.28], [5.057, 4.369, 8.13], [8.849, 8.543, 6.125], [2.846, 0.21, 5.553], [0.414, 9.575, 12.398], [0.757, 1.27, 8.817], [10.086, 7.746, 5.404], [2.122, 8.178, 5.924], [7.019, 1.046, 10.97], [5.537, 6.82, 11.884], [7.41, 8.107, 5.492], [7.438, 3.297, 8.506], [5.364, 2.702, 9.99], [5.612, 6.641, 6.739], [4.951, 7.827, 9.511], [2.892, 9.349, 11.75], [5.364, 5.053, 6.699], [0.618, 3.376, 12.63], [4.054, 2.838, 12.471], [6.166, 9.104, 7.564], [8.04, 3.655, 7.029], [2.938, 3.29, 11.381], [10.427, 5.104, 9.592], [8.693, 8.322, 9.31], [9.86, 1.13, 8.012], [10.058, 0.121, 13.314], [4.643, 1.366, 12.006], [0.806, 2.498, 9.908], [2.357, 2.89, 5.506], [8.622, 9.836, 9.892], [6.017, 6.869, 10.335], [6.804, 4.389, 6.218], [1.424, 2.661, 11.435], [1.598, 4.3, 7.515], [2.912, 5.399, 13.119], [5.981, 8.136, 6.256], [5.183, 3.95, 12.777], [1.528, 5.65, 5.305], [5.485, 1.224, 10.613], [9.491, 1.085, 6.425], [6.106, 3.904, 9.239], [8.904, 10.156, 5.974], [3.611, 9.394, 7.751], [0.962, 7.053, 5.986], [3.366, 2.564, 13.96], [9.982, 7.645, 10.002], [7.423, 7.52, 9.875], [1.094, 10.434, 9.794], [6.302, 5.274, 10.06], [8.127, 10.456, 11.312], [1.557, 6.236, 13.023], [8.875, 8.168, 7.699], [4.966, 9.235, 8.642], [0.256, 5.11, 8.018], [1.132, 6.355, 11.493], [10.231, 6.241, 10.729], [3.306, 9.262, 6.152], [1.557, 10.165, 11.354], [5.043, 0.029, 9.618], [8.444, 2.309, 6.205], [2.6, 6.668, 23.633], [4.816, 8.243, 17.034], [2.595, 1.419, 23.636], [5.408, 2.755, 15.715], [6.097, 9.108, 23.692], [9.485, 5.441, 19.824], [4.344, 1.458, 21.682], [2.514, 0.738, 19.669], [9.598, 5.297, 22.162], [4.348, 2.712, 23.266], [0.849, 7.96, 23.264], [7.372, 3.306, 15.564], [7.846, 7.961, 23.263], [8.025, 1.514, 15.672], [9.718, 4.374, 17.949], [9.622, 0.32, 20.119], [7.847, 1.461, 21.681], [0.848, 2.71, 23.264], [5.85, 4.33, 18.514], [2.598, 9.109, 23.695], [7.442, 8.988, 15.876], [0.849, 4.182, 21.876], [0.844, 1.46, 21.68], [2.598, 3.86, 23.693], [9.596, 6.665, 23.634], [7.845, 6.711, 21.679], [9.191, 0.868, 12.155], [0.557, 1.522, 19.37], [6.096, 6.668, 23.634], [9.598, 3.856, 23.687], [0.768, 5.852, 17.984], [2.6, 0.047, 22.167], [9.247, 0.057, 16.275], [6.097, 1.419, 23.636], [6.097, 5.297, 22.163], [6.111, 0.244, 20.084], [9.598, 8.04, 19.594], [6.244, 9.252, 18.03], [4.519, 1.473, 19.56], [7.847, 9.434, 21.876], [6.098, 0.048, 22.166], [9.598, 9.105, 23.687], [6.098, 3.859, 23.69], [7.883, 1.246, 19.57], [4.345, 6.709, 21.677], [8.977, 9.794, 14.248], [7.371, 7.215, 17.63], [6.406, 5.432, 19.963], [4.435, 5.522, 17.539], [4.347, 4.182, 21.876], [4.347, 7.959, 23.264], [0.364, 0.548, 17.593], [8.292, 7.18, 14.294], [7.848, 2.712, 23.264], [0.814, 7.063, 19.574], [7.918, 7.018, 19.655], [4.348, 9.432, 21.877], [9.957, 3.376, 16.156], [4.856, 5.795, 13.43], [2.541, 4.608, 18.178], [9.599, 0.047, 22.164], [0.851, 9.433, 21.877], [2.598, 5.297, 22.163], [7.847, 4.184, 21.875], [6.414, 8.289, 19.67], [8.135, 4.307, 14.006], [6.32, 2.563, 19.287], [2.393, 5.576, 19.936], [3.731, 6.943, 14.978], [9.598, 1.415, 23.636], [0.846, 6.708, 21.679], [9.215, 2.634, 18.994], [2.115, 9.139, 15.66], [7.549, 9.233, 12.219], [1.84, 8.237, 18.255], [7.536, 4.165, 17.381], [7.917, 0.002, 17.945], [7.401, 8.836, 13.957], [5.663, 8.555, 13.949], [1.201, 7.048, 16.024], [0.28, 5.606, 13.984], [4.891, 6.686, 16.274], [1.654, 7.634, 13.798], [2.757, 2.088, 16.368], [2.591, 10.132, 17.358], [3.576, 9.142, 13.845], [1.07, 3.171, 14.874], [2.037, 4.89, 16.119], [9.913, 8.509, 16.43], [1.041, 3.334, 18.572], [9.395, 5.937, 16.369], [4.683, 0.193, 18.014], [0.179, 0.948, 14.574], [9.032, 5.678, 13.535], [8.478, 7.436, 16.259], [3.999, 3.318, 18.842]]}, "structure_after_r2SCAN": {"cell_angstrom": [10.5, 10.5, 29.0], "elements": "O O O O Si O O Si O O O Si O O Si O O Si O O O O O O O O O O Si O Si O Si O O Si O Si O O O O Si O Si O O Si O O Si Si Si O O Si O O O O O Si Si O Si Si O Si Si Si O O O O O O O O O O Hf Hf Hf Hf Hf O Hf O O Hf Hf O O O O O O O O Hf O O O Hf Hf O Hf O O Hf Hf O Hf O O Hf O O O O O O Hf O O Hf Hf Hf O O Hf Hf Hf O Hf O O O O O O O O O O O O O O Ge O Ce O Ge O O Ce Ce Ce O O O O O O Ge Ge O", "tags": "010000101011000010001100101101100111011101101010101010001111111000110110212121212221211122121222221122121221111222212111122112112111222211111221111111111111111111111111", "positions_angstrom": [[1.927, 1.31, 7.701], [6.161, 5.834, 15.047], [3.949, 4.829, 5.93], [0.362, 1.265, 5.58], [1.901, 1.433, 6.068], [4.692, 8.739, 5.445], [4.382, 0.402, 14.978], [2.369, 4.428, 6.059], [1.811, 1.135, 11.918], [0.579, 6.617, 7.503], [9.17, 6.01, 11.771], [4.259, 1.996, 15.24], [9.398, 4.539, 7.28], [5.057, 4.369, 8.13], [8.849, 8.543, 6.125], [2.846, 0.21, 5.553], [0.552, 9.554, 12.301], [0.757, 1.27, 8.817], [10.086, 7.746, 5.404], [2.122, 8.178, 5.924], [7.142, 1.131, 10.9], [5.6, 6.882, 11.866], [7.41, 8.107, 5.492], [7.438, 3.297, 8.506], [5.397, 2.719, 9.988], [5.612, 6.641, 6.739], [4.962, 7.829, 9.504], [3.036, 9.368, 11.564], [5.364, 5.053, 6.699], [0.777, 3.383, 12.576], [4.19, 2.826, 12.347], [6.166, 9.104, 7.564], [8.04, 3.655, 7.029], [3.05, 3.248, 11.271], [10.413, 5.105, 9.579], [8.741, 8.355, 9.295], [9.86, 1.13, 8.012], [10.251, 0.17, 13.178], [4.758, 1.323, 11.964], [0.836, 2.502, 9.888], [2.357, 2.89, 5.506], [8.692, 9.891, 9.798], [6.064, 6.904, 10.304], [6.804, 4.389, 6.218], [1.534, 2.646, 11.369], [1.598, 4.3, 7.515], [3.045, 5.358, 12.997], [5.981, 8.136, 6.256], [5.338, 3.929, 12.61], [1.528, 5.65, 5.305], [5.596, 1.231, 10.562], [9.491, 1.085, 6.425], [6.122, 3.929, 9.232], [8.904, 10.156, 5.974], [3.611, 9.394, 7.751], [0.962, 7.053, 5.986], [3.533, 2.619, 13.855], [10.054, 7.699, 9.957], [7.466, 7.569, 9.877], [1.116, 10.424, 9.734], [6.337, 5.311, 10.032], [8.261, 10.542, 11.216], [1.73, 6.242, 12.847], [8.875, 8.168, 7.699], [4.966, 9.235, 8.642], [0.256, 5.11, 8.018], [1.28, 6.354, 11.328], [10.32, 6.293, 10.664], [3.306, 9.262, 6.152], [1.669, 10.149, 11.247], [5.131, 0.034, 9.591], [8.444, 2.309, 6.205], [2.827, 6.824, 23.387], [5.018, 8.4, 16.801], [2.823, 1.574, 23.39], [5.63, 2.825, 15.56], [6.325, 9.264, 23.445], [9.719, 5.587, 19.573], [4.572, 1.614, 21.435], [2.745, 0.87, 19.415], [9.825, 5.452, 21.915], [4.575, 2.867, 23.02], [1.076, 8.116, 23.017], [7.636, 3.331, 15.404], [8.074, 8.116, 23.017], [8.229, 1.526, 15.432], [9.932, 4.497, 17.741], [9.847, 0.467, 19.878], [8.074, 1.616, 21.435], [1.075, 2.866, 23.018], [6.078, 4.484, 18.282], [2.826, 9.264, 23.449], [7.644, 9.097, 15.764], [1.076, 4.338, 21.629], [1.071, 1.615, 21.433], [2.825, 4.015, 23.447], [9.824, 6.82, 23.387], [8.072, 6.866, 21.432], [9.374, 0.921, 12.024], [0.79, 1.653, 19.146], [6.323, 6.823, 23.387], [9.825, 4.012, 23.44], [0.997, 5.998, 17.732], [2.827, 0.202, 21.92], [9.484, 0.129, 16.115], [6.325, 1.574, 23.39], [6.325, 5.453, 21.916], [6.334, 0.396, 19.834], [9.807, 8.178, 19.313], [6.448, 9.448, 17.773], [4.749, 1.63, 19.33], [8.074, 9.589, 21.629], [6.325, 0.203, 21.92], [9.826, 9.26, 23.441], [6.326, 4.014, 23.444], [8.105, 1.406, 19.35], [4.573, 6.864, 21.43], [9.176, 9.851, 14.114], [7.563, 7.192, 17.397], [6.629, 5.576, 19.731], [4.623, 5.68, 17.342], [4.575, 4.337, 21.63], [4.574, 8.115, 23.017], [0.626, 0.664, 17.375], [8.445, 7.28, 14.174], [8.075, 2.867, 23.018], [1.014, 7.197, 19.337], [8.115, 7.175, 19.419], [4.575, 9.587, 21.631], [10.05, 3.432, 15.95], [4.989, 5.734, 13.328], [2.77, 4.727, 17.977], [9.826, 0.202, 21.918], [1.079, 9.589, 21.631], [2.825, 5.452, 21.917], [8.074, 4.339, 21.628], [6.649, 8.466, 19.4], [8.289, 4.36, 13.831], [6.537, 2.723, 19.072], [2.594, 5.705, 19.709], [3.908, 7.001, 14.806], [9.825, 1.57, 23.39], [1.074, 6.863, 21.433], [9.454, 2.771, 18.782], [2.317, 9.201, 15.435], [7.689, 9.325, 12.121], [2.077, 8.368, 18.055], [7.767, 4.26, 17.184], [8.152, 0.153, 17.745], [7.584, 8.953, 13.856], [5.845, 8.727, 13.853], [1.42, 7.136, 15.782], [0.468, 5.674, 13.843], [5.113, 6.828, 16.082], [1.891, 7.663, 13.567], [3.001, 2.151, 16.266], [2.821, 10.233, 17.145], [3.772, 9.201, 13.659], [1.266, 3.222, 14.771], [2.229, 4.924, 15.913], [10.126, 8.577, 16.265], [1.255, 3.458, 18.301], [9.629, 6.002, 16.091], [4.911, 0.361, 17.77], [0.398, 0.986, 14.433], [9.201, 5.757, 13.489], [8.694, 7.506, 16.079], [4.226, 3.469, 18.629]]}, "run_times": ["melt and quench of 2 cells with the learned potential PET-MAD, 64 runs (168 atoms): 2,917 to 5,629 s each on 4 vCPUs (AMD EPYC, Intel Xeon).", "r²SCAN relaxation, 128 runs (168 atoms): 474 to 12,619 s each on 16 vCPUs (AMD EPYC, Intel Xeon).", "HSE06 single point, 4 runs (168 atoms): 518 to 1,249 s each on 16 vCPUs (AMD EPYC, Intel Xeon)."]}